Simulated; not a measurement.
{"step": "SiCl2OC(CH3)(CHC(CH3)(O))* → SiClOC(CH3)(CHC(CH3)(O))* + Cl*", "face": "CsCl-type RuSi(110)", "about": "Part of a network of reactions for the thermal atomic layer deposition of RuSi on itself. The slab was cut from the crystal at rev-vdW-DF2's lattice (a = 2.931 Å), and is 6.3 Å thick, with its lowest 50% of atoms held and Ru and Si outermost. In rev-vdW-DF2 it had the lowest surface energy of 8 endings of 5 low-index faces that aren't polar, each in its smallest cell, at chemical potentials midway between those of the film's equilibria with its two neighbouring solids. In rev-vdW-DF2's tests of this slab with Cl, CO and an adatom, a finer k-mesh than the energies' moved an energy of adsorption by up to 0.03 eV (1.5%), a wider cell (where the site was the same) by 0.02 eV (1.1%), and more held layers by 0.04 eV (2.2%), where the percentages are of those energies' mean size. The film is taken to be this form of the crystal, though it may grow in another, or be amorphous.", "method": "Plane-wave PAW DFT in our DFT code. rev-vdW-DF2 made the structures and vibrations, from starts that learned potentials proposed, and r²SCAN+rVV10, optB88-vdW and RPBE are single points on those structures. optB88-vdW is close kin to rev-vdW-DF2, so their agreement shows little, and RPBE has no dispersion, so it binds large fragments too weakly. A star marks what is adsorbed. Each fragment is alone in its cell on a clean face, where a film that grows is crowded and rough. Energies are electronic, with no zero-point energy unless they say so. The slab is Ru56Si56, with its lowest 56 atoms held, in a cell of 1.70 nm² by 25 Å, with a dipole correction. Its k-mesh is 2×2 shifted for structures and 3×3 for energies, which are extrapolated from a Gaussian smearing of 0.2 eV. Each energy had a search for lower electronic states. rev-vdW-DF2's also tested for a magnet, and the other methods have spin only where it found one. Wavenumbers are with the slab held still, so by the reduced mass the stretch of a bond to one of its atoms is too low, by up to about half where that atom is much the lighter. Reactants and products are each at their lowest found, and apart, from runs that aren't among those timed here. Atoms count as bonded within 1.22 times the sum of their covalent radii plus 0.1 Å, and hollows of different stacking aren't told apart.", "search": "The learned potential PET-MAD began 18 scans and 40 guesses with the bonds half made, and refined the lowest, which it also tried at 24 other places. Another learned potential climbed from 32 copies of the lowest tops. DFT tried 3 of the lowest paths, and a lower one may exist. Moves between sites and conformers are taken to be faster than the step. One calculator jumped between all these structures, which is the likely cause of any warning on its trajectory's energy.", "known_errors": ["Against 15 barriers of small molecules on Ru, Rh, Ir and NiAl, derived from measurements (three are those of functionals that match molecular beams, one of them RPBE), the mean absolute error was 0.41 eV (46% of the mean size) in rev-vdW-DF2, 0.50 (55%) in r²SCAN+rVV10, 0.35 (39%) in optB88-vdW and 0.16 (18%) in RPBE. On average rev-vdW-DF2 put the 7 from the gas 0.56 eV (77%) too low, the 5 splittings on the surface 0.29 eV (31%) too low and the 3 recombinations 0.28 eV (22%) too high. In rev-vdW-DF2, 29 differences between them of over 0.2 eV (0.87 on average) were 58% off, and 86% had the right sign. So rev-vdW-DF2 missed our pass mark (0.2 eV and 25%, with differences under 50% off and 85% right in sign). RPBE met it. Trends between faces are barely tested. No measured case had a halogen, a precursor or a large ligand, or was on Mo or a silicide.", "A random 162 steps were searched again on PET-MAD alone, about three times as hard and from another seed. In rev-vdW-DF2 its top was over 0.1 eV lower (about 14% of a typical barrier) in 24, and that much higher in 11. Only 10 of the lower ones were converged saddles that lead to the products, and those were at most 0.5 eV lower.", "As a test of the program alone, VASP made r²SCAN+rVV10 single points on the same structures for 1099 steps of smaller fragments without spin. Its barriers differed from our DFT code's by a mean 0.004 eV (0.6% of their mean size), and by at most 0.03."], "outcome": "The top is a saddle that was converged on DFT's forces, with a negative curvature along its mode. DFT relaxations from its two sides gave the structures before and after it. Those could stop at 0.05 eV/Å, so either may be a shelf and no true minimum.", "top_above_the_reactants_eV": {"rev-vdW-DF2": 0.64, "r²SCAN+rVV10": 0.73, "optB88-vdW": 0.66, "RPBE": 0.67, "range": "0.09 eV, 13% of their mean size (0.09 eV without RPBE)"}, "reaction_energy_eV": {"rev-vdW-DF2": 0.48, "r²SCAN+rVV10": 0.64, "optB88-vdW": 0.49, "RPBE": 0.65, "range": "0.17 eV, 30% of their mean size (0.16 eV without RPBE)", "signs": "agree"}, "rates": {"about": "By transition-state theory, at kT/h over the highest in free energy of the top and the two sides, with no tunnelling, diffusion or count of equivalent paths. Where two fragments meet, a constant is per site, and is to be multiplied by both coverages. The adsorbate's atoms vibrate harmonically on a rigid slab, with imaginary modes and those under 50 cm⁻¹ raised to that, which understates the entropy of what is loosely bound.", "°C": [200, 300, 400], "forward": {"rev-vdW-DF2_zero_point_change_to_the_top_eV": -0.02, "rev-vdW-DF2_prefactor_over_the_top_at_300_°C_per_s": "7.3e+12", "log10_rate_constant_per_s": {"rev-vdW-DF2": [6.2, 7.4, 8.3], "r²SCAN+rVV10": [5.3, 6.6, 7.6], "optB88-vdW": [6.0, 7.3, 8.1], "RPBE": [6.0, 7.2, 8.1], "range": [0.9, 0.8, 0.7], "range_without_RPBE": [0.9, 0.8, 0.7]}}, "backward": {"rev-vdW-DF2_zero_point_change_to_the_top_eV": 0.0, "rev-vdW-DF2_prefactor_over_the_top_at_300_°C_per_s": "1.6e+13", "log10_rate_constant_per_s": {"rev-vdW-DF2": [11.4, 11.8, 12.0], "r²SCAN+rVV10": [12.2, 12.4, 12.5], "optB88-vdW": [11.3, 11.7, 11.9], "RPBE": [13.0, 13.0, 13.1], "range": [1.7, 1.3, 1.2], "range_without_RPBE": [0.9, 0.7, 0.6]}}}, "in_rev-vdW-DF2": {"apart": {"SiCl2OC(CH3)(CHC(CH3)(O))*": "O to 1 Ru; C to 1 Ru (×2); Si to 1 Ru; Cl to 1 Ru", "SiClOC(CH3)(CHC(CH3)(O))*": "C to 1 Ru (×2); O to 1 Si; Si to 2 Ru and 1 Si", "Cl*": "Cl to 2 Ru"}, "along_the_path": {"before": {"eV_against_the_top_on_the_structures_mesh": -0.57, "parting_Si15–Cl17_Å": 2.21, "bonded": "O to 1 Ru; C to 1 Ru (×2); Si to 1 Ru; Cl to 1 Ru"}, "top": {"eV_against_the_top_on_the_structures_mesh": 0.0, "parting_Si15–Cl17_Å": 3.92, "bonded": "O to 1 Ru; C to 1 Ru (×2); Si to 1 Ru and 1 Si; Cl to 1 Ru"}, "after": {"eV_against_the_top_on_the_structures_mesh": -0.11, "parting_Si15–Cl17_Å": 4.72, "bonded": "O to 1 Ru; C to 1 Ru; Si to 2 Ru and 1 Si; Cl to 1 Ru"}}, "at_the_top": {"bonds_to_the_slab_Å": {"O6–Ru(s)": [2.17], "C7–Ru(s)": [2.2], "C9–Ru(s)": [2.33], "Si15–Ru(s)": [2.28], "Si15–Si(s)": [2.73], "Cl17–Ru(s)": [2.41]}, "own_bonds_Å": {"C1–C5": 1.5, "C5–O6": 1.24, "C5–C7": 1.49, "C7–C9": 1.45, "C9–C10": 1.51, "C9–O14": 1.4, "O14–Si15": 1.68, "Si15–Cl16": 2.06}, "bader_charge_e": -0.53, "bader_charges_e": {"C1": 0.01, "C5": 0.9, "O6": -1.1, "C7": -0.14, "C9": 0.4, "C10": 0.02, "O14": -1.34, "Si15": 1.72, "Cl16": -0.73, "Cl17": -0.55}, "work_function_eV": {"clean": 5.13, "with_it": 4.69}, "d_band_centre_of_the_bonded_atoms_when_clean_eV": -1.32, "largest_move_of_a_slab_atom_Å": 0.27, "wavenumbers_cm-1": "23 49 54 63 82 96 105 117 139 151 175 190 207 235 245 247 289 306 373 421 446 526 556 600 642 664 836 874 906 966 991 994 1014 1104 1169 1230 1324 1338 1356 1403 1408 1414 1434 1585 2903 2941 2971 2996 2999 3011 3061", "structure_Å": "C1 0.00 0.00 4.20; H2 -0.91 0.59 4.41; H3 0.89 0.56 4.51; H4 -0.08 -0.93 4.79; C5 0.06 -0.32 2.74; O6 1.04 0.06 2.08; C7 -1.06 -1.14 2.20; H8 -2.03 -0.84 2.61; C9 -0.85 -2.57 2.25; C10 -1.92 -3.44 2.87; H11 -2.92 -3.13 2.55; H12 -1.85 -3.33 3.97; H13 -1.78 -4.51 2.64; O14 0.43 -2.99 2.66; Si15 1.43 -4.15 1.97; Cl16 2.70 -4.48 3.56; Cl17 -1.24 -7.00 2.34; Ru(s) 1.16 0.00 -0.09; Ru(s) -1.15 -1.76 0.10; Si(s) 1.22 -2.49 -0.18; Ru(s) 1.20 -5.12 -0.09; Ru(s) -1.26 -6.79 -0.07"}}, "notes": ["Whatever has over nine atoms other than H is in a wider cell than the rest. Each energy is taken against its own cell's clean slab."], "doubts": ["Some of these results are doubtful; see the notes after them."], "notes_on_the_results": {"doubts": ["On a rigid slab the saddle has no imaginary mode, so its lowest one is left out of the rates."]}, "run_times": ["a search for a fragment's poses with the learned potential PET-MAD (129 atoms): 867 s on 16 vCPUs (Intel Xeon).", "a search for a step's saddles with the learned potential PET-MAD (129 atoms): 1,691 s on 16 vCPUs (Intel Xeon).", "rev-vdW-DF2 search for a saddle and its ends in our DFT code, with the learned potential PET-MAD choosing the steps, 2 runs (129 atoms): 229 to 2,953 s each on 16 vCPUs (Intel Xeon).", "rev-vdW-DF2 relaxation of a slab in our DFT code (112 atoms): 51 s on 16 vCPUs (AMD EPYC).", "rev-vdW-DF2 single point on a slab in our DFT code, with a search for lower electronic states, 3 runs (112 to 129 atoms): 32 to 1,651 s each on 16 vCPUs (AMD EPYC, Intel Xeon).", "r²SCAN+rVV10 single point on a slab in our DFT code, with a search for lower electronic states, 2 runs (112 to 129 atoms): 232 to 369 s each on 16 vCPUs (AMD EPYC, Intel Xeon).", "optB88-vdW single point on a slab in our DFT code, with a search for lower electronic states, 2 runs (112 to 129 atoms): 64 to 127 s each on 16 vCPUs (AMD EPYC).", "RPBE single point on a slab in our DFT code, with a search for lower electronic states, 2 runs (112 to 129 atoms): 51 to 76 s each on 16 vCPUs (AMD EPYC).", "searches for saddles and their ends with a learned potential, and not DFT (129 atoms): 23 s on one shared H100.", "rev-vdW-DF2 force constants of an adsorbate by finite differences in our DFT code, 3 runs (129 atoms): 771 to 3,817 s each on 16 vCPUs (AMD EPYC, Intel Xeon)."]}